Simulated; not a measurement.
{"formula": "BaAgBSe3", "space_group": "C2/m", "property": "infrared spectrum", "method": {"name": "r²SCAN+rVV10, from the harmonic vibrations at Γ and the Born charges, with the response to a field in r²SCAN", "program": "dft", "known_error": "In our tests of r²SCAN on 200 measured infrared and Raman lines of 41 crystals, half of the frequencies were within 1.6% and nine in ten within 7%, soft ones worst, but no intensity was compared with a measurement."}, "notes": ["By symmetry, the optical modes are 10Ag + 8Bg, seen in Raman spectra alone; and 6Au + 9Bu, seen in infrared spectra alone.", "Only a few kinds of bond are examined in naming a mode's motion, so it may also stretch others.", "The lines are at their harmonic, transverse frequencies, and a negative one is imaginary. Stability away from Γ wasn't calculated. Intensities are areas, averaged over directions and for a mole of the formula as it's written. A relative one has the largest as 100, and is null where symmetry forbids the line. Brackets give the direction of the field that is absorbed. Only the main shares of the kinetic energy are given.", "The remaining notes are on the crystal's structure and ground state.", "r²SCAN+rVV10 puts Cu's and Ag's filled d levels too high, so such a compound's gap is typically 0.6 to 1.1 eV too narrow, and can close."], "caution": "Some of these results are doubtful; see the notes after them.", "values": {"infrared_active_lines": 15, "strongest_line_cm-1": 737, "its_intensity_km_per_mol": 817, "total_intensity_km_per_mol": 1841, "highest_polar_longitudinal_frequency_cm-1": 766, "lines": [{"frequency_cm-1": -10, "symmetry": "Bg", "relative_intensity": null, "raman_active": true, "kinetic_energy": "Se 44%, Ag 42%"}, {"frequency_cm-1": 26, "symmetry": "Bg", "relative_intensity": null, "raman_active": true, "kinetic_energy": "Ag 65%, Se 28%"}, {"frequency_cm-1": 37, "symmetry": "Bg", "relative_intensity": null, "raman_active": true, "kinetic_energy": "Se 49%, Ag 27%, Ba 23%"}, {"frequency_cm-1": 39, "symmetry": "Ag", "relative_intensity": null, "raman_active": true, "kinetic_energy": "Se 58%, Ba 39%", "motion": "shifts BSe₃ groups"}, {"frequency_cm-1": 42, "symmetry": "Au (∥ b)", "relative_intensity": 0, "raman_active": false, "kinetic_energy": "Ag 60%, Ba 25%, Se 16%"}, {"frequency_cm-1": 44, "symmetry": "Bu (⊥ b)", "relative_intensity": 3, "raman_active": false, "kinetic_energy": "Ag 70%, Se 23%"}, {"frequency_cm-1": 54, "symmetry": "Au (∥ b)", "relative_intensity": 4, "raman_active": false, "kinetic_energy": "Se 79%, Ag 17%", "motion": "turns BSe₃ groups"}, {"frequency_cm-1": 63, "symmetry": "Bg", "relative_intensity": null, "raman_active": true, "kinetic_energy": "Se 61%, Ba 29%"}, {"frequency_cm-1": 63, "symmetry": "Bu (⊥ b)", "relative_intensity": 2, "raman_active": false, "kinetic_energy": "Se 42%, Ba 32%, Ag 26%"}, {"frequency_cm-1": 65, "symmetry": "Ag", "relative_intensity": null, "raman_active": true, "kinetic_energy": "Ba 64%, Se 35%"}, {"frequency_cm-1": 74, "symmetry": "Bg", "relative_intensity": null, "raman_active": true, "kinetic_energy": "Se 75%, Ba 25%", "motion": "turns BSe₃ groups"}, {"frequency_cm-1": 81, "symmetry": "Au (∥ b)", "relative_intensity": 12, "raman_active": false, "kinetic_energy": "Se 55%, Ba 43%"}, {"frequency_cm-1": 84, "symmetry": "Bu (⊥ b)", "relative_intensity": 11, "raman_active": false, "kinetic_energy": "Ba 65%, Se 31%"}, {"frequency_cm-1": 85, "symmetry": "Ag", "relative_intensity": null, "raman_active": true, "kinetic_energy": "Ba 54%, Se 30%"}, {"frequency_cm-1": 92, "symmetry": "Bu (⊥ b)", "relative_intensity": 8, "raman_active": false, "kinetic_energy": "Se 61%, Ba 37%"}, {"frequency_cm-1": 94, "symmetry": "Ag", "relative_intensity": null, "raman_active": true, "kinetic_energy": "Se 68%, Ba 29%"}, {"frequency_cm-1": 97, "symmetry": "Ag", "relative_intensity": null, "raman_active": true, "kinetic_energy": "Ag 82%"}, {"frequency_cm-1": 141, "symmetry": "Au (∥ b)", "relative_intensity": 0, "raman_active": false, "kinetic_energy": "Se 97%", "motion": "bends BSe₃ groups"}, {"frequency_cm-1": 147, "symmetry": "Bg", "relative_intensity": null, "raman_active": true, "kinetic_energy": "Se 94%", "motion": "bends BSe₃ groups"}, {"frequency_cm-1": 153, "symmetry": "Bu (⊥ b)", "relative_intensity": 2, "raman_active": false, "kinetic_energy": "Se 92%", "motion": "bends BSe₃ groups"}, {"frequency_cm-1": 153, "symmetry": "Ag", "relative_intensity": null, "raman_active": true, "kinetic_energy": "Se 93%", "motion": "bends BSe₃ groups"}, {"frequency_cm-1": 166, "symmetry": "Au (∥ b)", "relative_intensity": 0, "raman_active": false, "kinetic_energy": "Se 99%", "motion": "turns BSe₃ groups"}, {"frequency_cm-1": 173, "symmetry": "Ag", "relative_intensity": null, "raman_active": true, "kinetic_energy": "Se 96%", "motion": "shifts BSe₃ groups"}, {"frequency_cm-1": 228, "symmetry": "Bg", "relative_intensity": null, "raman_active": true, "kinetic_energy": "Ag 58%, Se 42%", "motion": "stretches Ag–Se"}, {"frequency_cm-1": 231, "symmetry": "Bu (⊥ b)", "relative_intensity": 4, "raman_active": false, "kinetic_energy": "Ag 56%, Se 40%", "motion": "stretches Ag–Se"}, {"frequency_cm-1": 259, "symmetry": "Bu (⊥ b)", "relative_intensity": 0, "raman_active": false, "kinetic_energy": "Se 99%", "motion": "stretches B–Se symmetrically"}, {"frequency_cm-1": 260, "symmetry": "Ag", "relative_intensity": null, "raman_active": true, "kinetic_energy": "Se 99%", "motion": "stretches B–Se symmetrically"}, {"frequency_cm-1": 365, "symmetry": "Bu (⊥ b)", "relative_intensity": 0, "raman_active": false, "kinetic_energy": "B 93%", "motion": "bends BSe₃ groups"}, {"frequency_cm-1": 372, "symmetry": "Ag", "relative_intensity": null, "raman_active": true, "kinetic_energy": "B 95%", "motion": "bends BSe₃ groups"}, {"frequency_cm-1": 677, "symmetry": "Bg", "relative_intensity": null, "raman_active": true, "kinetic_energy": "B 93%", "motion": "stretches B–Se antisymmetrically"}, {"frequency_cm-1": 693, "symmetry": "Au (∥ b)", "relative_intensity": 78, "raman_active": false, "kinetic_energy": "B 93%", "motion": "stretches B–Se antisymmetrically"}, {"frequency_cm-1": 737, "symmetry": "Bu (⊥ b)", "relative_intensity": 100, "raman_active": false, "kinetic_energy": "B 93%", "motion": "stretches B–Se antisymmetrically"}, {"frequency_cm-1": 738, "symmetry": "Ag", "relative_intensity": null, "raman_active": true, "kinetic_energy": "B 93%", "motion": "stretches B–Se antisymmetrically"}]}, "structure": {"cell": {"a": 11.781, "b": 6.911, "c": 8.331, "beta": 116.1}, "sites": [["Ag", "4g", 0, 0.2076, 0], ["Ba", "4i", 0.202, 0, 0.7254], ["B", "4i", 0.4607, 0, 0.2658], ["Se", "4i", 0.278, 0, 0.1627], ["Se", "8j", 0.0595, 0.2571, 0.3234]], "relaxed_in": "r²SCAN+rVV10", "starting_structure": "a calculated one from the Alexandria database"}, "ground_state": {"method": "r²SCAN+rVV10", "program": "dft", "energy_above_hull_meV_per_atom": 52, "magnetic_order": "none"}, "notes_on_the_results": {"notes": ["The Born charges, as means over directions and each element's atoms, are 0.85 for Ag, 2.89 for Ba, 1.60 for B and −1.78 for Se. A line's dipole needn't follow from the mean Born charges, since their principal values run from −0.36 to 2.74 for B and from −3.09 to −1.05 for Se.", "The lowest vibration at Γ, at 10i cm⁻¹, is too near zero to tell whether the crystal would distort."]}, "run_times": {"this_property": ["r²SCAN+rVV10 finite-difference Γ-point phonons with their ground state (12 atoms, 72 k-points): 2.9 min on 16 vCPUs (Intel Xeon).", "r²SCAN DFPT permittivity and Born charges with their ground state (12 atoms, 72 k-points, further k-points of its own for the field's response): 81 s on 16 vCPUs (AMD EPYC).", "Together these used 68 vCPU-minutes."]}}